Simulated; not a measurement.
{"title": "Selective deposition: the packing of a layer of SiMe₂(NMe₂)₂ [bis(dimethylamino)dimethylsilane] on bare W(110)", "series": [{"series": "Selective deposition: a layer of SiMe₂(NMe₂)₂ [bis(dimethylamino)dimethylsilane] on each surface", "what_changes": "the surface"}, {"series": "Selective deposition: a layer of each inhibitor on bare W(110)", "what_changes": "the inhibitor"}], "layer": "a layer of SiC₄H₁₂N and C₂H₆N from SiMe₂(NMe₂)₂, held by Si–W and N–W bonds", "equation": "SiMe₂(NMe₂)₂ → SiC₄H₁₂N* + C₂H₆N*", "notation": "A star marks what is bound to the surface. The bonds to the face that are named or listed are only those of each molecule's largest fragment.", "method": {"slab": "The slab was cut from the bulk crystal, with 4 atomic layers. The lowest 2 are held at the bulk's places. Its pattern was then repeated in a wider cell. For this record DFT relaxed all but the 42 held atoms of the slab's 84 (W₈₄), in a periodic cell of 12.94 by 12.94 Å at 118° (1.48 nm²) that is 25 Å high.", "dft": "Plane-wave PAW DFT, with a cutoff of 510 eV (around which the plane waves fade out), a 2×2 mesh of k-points shifted from Γ by 0.5 and 0.5 of a step, Gaussian smearing of 0.2 eV and a dipole correction. Each gas is one molecule in a box, at the same cutoff. Structures were converged on r²SCAN+rVV10's own forces, nearly always to 0.04 eV/Å, and to 0.1 unless a doubt says otherwise, by our optimiser, in which a learned potential only chooses the next point. Each energy is then a single point with a search for lower electronic states, magnetic ones included. The values in optB88-vdW, rev-vdW-DF2 and RPBE are such single points on r²SCAN+rVV10's structures, and not those methods' own minima or saddles. RPBE has no dispersion term, so can put a state that dispersion binds, as it does a large adsorbed molecule, far too high.", "form": "Its form is the product of a first reaction on the clean face: scission of its Si–NMe₂ bond. Our rule on r²SCAN+rVV10's rates picked it as the likeliest to last, of the forms that were calculated.", "search": "Molecules were added one at a time, from 309 starts in all, which the potential PET-MAD (PET-MAD-S 1.6, learned from r²SCAN without spin), with D3(BJ) added, relaxed and ranked. The molecules could change their sites, and evenly spaced starts were tried too. The best were also annealed from 450 K with a second learned potential. At each listed coverage DFT took a few steps from the best few of each search, and relaxed the lowest. A lower packing may exist."}, "known_errors": ["This method's transition states missed our check against measurements: r²SCAN+rVV10 put 18 of 19, mostly of small molecules on silicon and metals, lower against the gas than experiments do, and was off by 0.38 eV on average (76% of their mean size, or 3.7 decades in a rate at 250 °C), and rev-vdW-DF2 by 0.30 eV (59%). A second check judged r²SCAN+rVV10's mean errors by pass marks that we fixed beforehand. Its measurements are mostly of small molecules, and its desorptions mostly of weakly bound ones, near 200 K. The 55 free-energy barriers to desorption from metals were 22% off, mostly too high, which passes, but is no better than guessing one value for all (rev-vdW-DF2 was 30% off, mostly too low, and misses). Without Au and Ag r²SCAN+rVV10's error is 32%, which would miss. The 31 on bare oxides and graphite were 18% off, which passes (rev-vdW-DF2 was 29% off, and misses). The 20 prefactors of desorption were 1.5 decades off, mostly too high, which only just passes, but is no better than guessing one value for all. The 16 free-energy barriers to a first reaction on metals were 26% off, mostly too low, which misses (rev-vdW-DF2 was 26% off, mostly too low, and misses). The 14 free-energy barriers to a layer's decomposition on metals were 51% off, mostly too high, which misses, and is no better than guessing one value for all (rev-vdW-DF2 was 50% off, and misses). The worst was four times too high, in a perfect layer that left its fragments no free site, and 3 more layers gave no value. The 10 chances that a precursor reacts at a collision were 4.2 decades off, too high in 8, which misses, and is no better than guessing one value for all (rev-vdW-DF2 was 4.0 decades off, too high in 8, and misses). About half of those references are our estimates from the dose that saturates a face, whereas the calculation is for its best site. The 12 chances that H₂ or CH₄ reacts at a collision with a metal were 1.6 decades off, too high in 12, which passes (rev-vdW-DF2 was 1.0 decades off, too high in 10, and passes). The 43 full layers' densities were 27% off, which misses. On metals the outcome was right for 42 of 43 molecules that react on heating, and 18 of 27 that leave whole, which misses. Another 5 of its slowest cases hadn't ended. No rate was checked for a precursor of Mo, Ru or Hf, on a native oxide, or for any precursor on a layer.", "Of 30 random early layers that were searched again, twice as hard and from another seed, 28 (nine on conductors) were compared in r²SCAN+rVV10, as the other two had since been given another form. The full layer's count changed in 10 (36%), by one molecule in seven and by two in three, so its density is rough. At the same coverage the mean energy of adding moved by 0.05 eV on average (4% of its mean size), either way. The first molecule's moved by over 0.1 eV in five, and by 0.69 eV (32%) at most.", "Every molecule takes one form, that of the first on the clean face, and counts only if it lies about as close to the face as that. Later reactions, such as further bonds to the face or cross-links, are left out, as are the barriers to adding each molecule. The cell holds a whole number of molecules, so the density comes in steps of 0.67 per nm². A real layer has disorder and gaps that so small a cell can't show.", "Energies are electronic ones, extrapolated to no smearing, with no zero-point, thermal or entropy terms and no spin–orbit coupling. They hold for this slab and coverage, and the slab's size wasn't varied for this case.", "These are calculated steps on ideal slabs, and no forecast of whether or where a film grows, even where the methods agree. A rule that we built on such steps called 22 of 50 published cases of selective deposition rightly (44%), where always saying “no selectivity” gets 25."], "coverages": {"about": "An energy of adding is the equation's, for each molecule that was added since the row before, and is negative where that is favourable. Heights are those of each molecule's top atom above the clean face's four highest heavy atoms. The hidden share and the widest opening (a circle's diameter) are of the molecules' van der Waals spheres, seen from straight above. The spacing is the mean distance to the nearest molecule's foot. Charges are Bader's, for each molecule's largest fragment. All but the energies are r²SCAN+rVV10's.", "in_order": [{"molecules": 0, "per_nm2": 0.0, "dipole_e_Å": 0.07, "work_function_eV": 4.96}, {"molecules": 1, "per_nm2": 0.7, "energy_of_adding_eV": {"r²SCAN+rVV10": -3.34, "rev-vdW-DF2": -3.0, "optB88-vdW": -2.93, "RPBE": -0.8}, "bonds_to_the_face": {"Si–W": {"for_each_molecule": 2.0, "mean_Å": 2.68}, "N–W": {"for_each_molecule": 1.0, "mean_Å": 2.27}}, "heights_Å": [4.6], "spacing_Å": 12.9, "hidden_share": 0.43, "widest_opening_Å": 6.1, "charge_e": -0.34, "dipole_e_Å": 1.12, "work_function_eV": 3.68}, {"molecules": 2, "per_nm2": 1.3, "is": "the full layer", "bonds_to_the_face": {"Si–W": {"for_each_molecule": 2.0, "mean_Å": 2.73}, "N–W": {"for_each_molecule": 1.0, "mean_Å": 2.28}}, "heights_Å": [4.6, 4.6], "spacing_Å": 7.2, "hidden_share": 0.83, "widest_opening_Å": 2.0, "charge_e": -0.38, "dipole_e_Å": 1.61, "work_function_eV": 3.09}, {"molecules": 3, "per_nm2": 2.0, "is": "one more than the full layer", "bonds_to_the_face": {"Si–W": {"for_each_molecule": 2.0, "mean_Å": 2.71}, "N–W": {"for_each_molecule": 0.7, "mean_Å": 2.27}, "C–W": {"for_each_molecule": 0.3, "mean_Å": 2.6}}, "heights_Å": [4.6, 4.9, 5.8], "spacing_Å": 5.4, "hidden_share": 1.0, "widest_opening_Å": 0.3, "charge_e": -0.42, "dipole_e_Å": 1.63, "work_function_eV": 3.07}]}, "full_layer": {"criterion": "By our own criterion the layer is full once further molecules would each gain over 1.4 eV less than the first, on average. That is, roughly and within bounds of our own, how much more weakly a molecule could bind and still be taken up and stay at 200 °C.", "molecules": 2, "per_nm2": 1.3, "count_by_each_method_among_the_listed_coverages": {"r²SCAN+rVV10": 2, "rev-vdW-DF2": 2, "optB88-vdW": 2, "RPBE": 2}}, "values": [{"quantity": "the energy of adding the first molecule", "eV": {"r²SCAN+rVV10": -3.34, "rev-vdW-DF2": -3.0, "optB88-vdW": -2.93, "RPBE": -0.8}, "agreement": "The slab's 3 methods with dispersion agree on the sign, and span 0.41 eV, or 12% of r²SCAN+rVV10's value. RPBE, without dispersion, has the same sign as r²SCAN+rVV10."}, {"quantity": "the mean energy of adding a molecule, up to the full layer", "eV": {"r²SCAN+rVV10": -3.12, "rev-vdW-DF2": -2.78, "optB88-vdW": -2.75, "RPBE": -0.36}, "agreement": "The slab's 3 methods with dispersion agree on the sign, and span 0.37 eV, or 12% of r²SCAN+rVV10's value. RPBE, without dispersion, has the same sign as r²SCAN+rVV10."}], "notes": ["On a 3×3 mesh of k-points, r²SCAN+rVV10 moves the first molecule's energy by -0.11 eV (3%).", "On a 3×3 mesh of k-points, r²SCAN+rVV10 moves the full layer's mean energy by -0.06 eV (2%)."], "structure": {"about": "The full layer as r²SCAN+rVV10 relaxed it, in Å, without the hydrogens on carbon. The vacuum lies along +z.", "cell_in_the_plane": [[12.94, 0.0], [-5.99, 11.47]], "molecules": ["Si 2.54 10.35 14.88; C 1.98 9.22 16.30; C 1.86 12.02 15.49; C 4.98 9.28 15.72; N 4.39 10.45 15.05; C 4.95 11.64 15.70; C 8.82 4.68 15.29; N 7.61 4.68 14.47; C 6.52 4.84 15.44", "Si 2.99 1.98 14.93; C 4.73 2.14 15.66; C 2.20 0.91 16.29; C 2.77 4.69 15.89; N 2.15 3.63 15.09; C 0.78 3.47 15.60; C -2.34 8.79 15.35; N -1.84 7.71 14.48; C -1.28 6.71 15.40"], "atoms_of_the_face_that_they_are_bonded_to": "W 2.29 3.83 12.81; W -0.60 8.22 12.73; W 5.00 2.20 12.69; W 1.91 9.28 12.66; W 7.72 0.58 12.74; W 7.50 3.31 12.71; W 7.42 6.02 12.71; W 4.46 10.38 12.79; W -3.04 7.09 12.72; W 2.50 1.09 12.63"}, "run_times": ["search for a layer's packing with the learned potential PET-MAD and D3(BJ), 3 runs (111 to 165 atoms): 291 to 599 s each on 32 vCPUs (AMD EPYC, Intel Xeon).", "r²SCAN+rVV10 relaxation, with the learned potential PET-MAD choosing the steps, 3 runs (84 to 111 atoms): 91 to 167 s each on 16 vCPUs (AMD EPYC).", "r²SCAN+rVV10 single point, with a search for lower electronic states, 8 runs (84 to 165 atoms): 869 to 1,223 s each on 16 vCPUs (AMD EPYC).", "anneals by molecular dynamics, and relaxations with a learned potential, and not DFT, 3 runs (111 to 165 atoms): 148 to 199 s each on one shared H100.", "r²SCAN+rVV10 start of a relaxation, with the learned potential PET-MAD choosing the steps, 15 runs (111 to 165 atoms): 146 to 361 s each on 16 vCPUs (AMD EPYC, Intel Xeon).", "r²SCAN+rVV10 relaxation of a molecule in the DFT code, with the learned potential PET-MAD choosing the steps (27 atoms): 38 s on 8 vCPUs (AMD EPYC).", "r²SCAN+rVV10 single point of a molecule in the DFT code, with a search for lower electronic states (27 atoms): 45 s on 8 vCPUs (AMD EPYC).", "search for a layer's weakest molecule with the learned potential PET-MAD and D3(BJ) (138 atoms): 22 s on 16 vCPUs (Intel Xeon).", "rev-vdW-DF2 single point, with a search for lower electronic states, 5 runs (84 to 165 atoms): 404 to 492 s each on 16 vCPUs (AMD EPYC, Intel Xeon).", "optB88-vdW single point, with a search for lower electronic states, 5 runs (84 to 165 atoms): 420 to 542 s each on 16 vCPUs (AMD EPYC, Intel Xeon).", "RPBE single point, with a search for lower electronic states, 5 runs (84 to 165 atoms): 415 to 596 s each on 16 vCPUs (AMD EPYC, Intel Xeon).", "rev-vdW-DF2 single point of a molecule in the DFT code, with a search for lower electronic states (27 atoms): 41 s on 8 vCPUs (AMD EPYC).", "optB88-vdW single point of a molecule in the DFT code, with a search for lower electronic states (27 atoms): 44 s on 8 vCPUs (AMD EPYC).", "RPBE single point of a molecule in the DFT code, with a search for lower electronic states (27 atoms): 24 s on 8 vCPUs (AMD EPYC).", "r²SCAN+rVV10 single point, with a search for lower electronic states (138 atoms): 691 s on 32 vCPUs (AMD EPYC)."]}